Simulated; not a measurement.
{"formula": "Mo2O3(PO4)2", "space_group": "P2_1/m", "property": "spin–orbit splittings at the band edges", "method": {"name": "r²SCAN with spin–orbit coupling", "program": "dft", "known_error": "In our tests on 11 semiconductors with no atom heavier than tellurium, r²SCAN's split-off energies were typically 5% under the measured ones (in Carrier and Wei, arXiv:cond-mat/0403409), while its gaps are usually too narrow, and its spin splittings have had only one test against measurement (Sakano et al., arXiv:1205.3005)."}, "notes": ["The bands, and so the gap, were made self-consistent with spin–orbit coupling, with no atom moved.", "The crystal has an inversion, which with time reversal keeps every level twofold, so no band's spins are split.", "Coordinates of k are in the reciprocal axes of the conventional cell.", "The remaining notes are on the crystal's structure and ground state.", "The gap in r²SCAN is typically 20 to 30% too narrow, by our tests."], "caution": "The crystal's structure or ground state is in some doubt; see the notes after the results.", "values": {"r²SCAN_gap_without_the_coupling_eV": 2.08, "r²SCAN_gap_with_the_coupling_eV": 2.07, "valence_top_at": "near k = (0.29, 0, 0.29)", "conduction_bottom_at": "near k = (0, 0.21, 0.5)", "valence_spin_splitting_meV": 0, "valence_spin_splitting_coefficient_α_eV_Å": 0, "conduction_spin_splitting_meV": 0, "conduction_spin_splitting_coefficient_α_eV_Å": 0}, "structure": {"cell": {"a": 7.54, "b": 6.349, "c": 9.037, "beta": 105.06}, "sites": [["Mo", "2e", 0.1035, 0.25, 0.2142], ["Mo", "2e", 0.3258, 0.25, 0.6496], ["P", "2e", 0.5657, 0.25, 0.3822], ["P", "2e", 0.9913, 0.25, 0.8317], ["O", "2e", 0.1005, 0.25, 0.7048], ["O", "2e", 0.1275, 0.25, 0.9863], ["O", "2e", 0.145, 0.25, 0.4135], ["O", "2e", 0.3996, 0.25, 0.2493], ["O", "2e", 0.4699, 0.25, 0.8225], ["O", "2e", 0.5187, 0.25, 0.5393], ["O", "2e", 0.8734, 0.25, 0.1553], ["O", "4f", 0.1347, 0.5578, 0.199], ["O", "4f", 0.3108, 0.5545, 0.6173]], "relaxed_in": "r²SCAN", "starting_structure": "a calculated one from the Alexandria database"}, "ground_state": {"method": "r²SCAN", "program": "dft", "energy_above_hull_meV_per_atom": 7, "magnetic_order": "none"}, "notes_on_the_results": {"notes": ["Without the coupling, neither edge is a threefold level that lies clear of the other bands, so no split-off energy is given.", "The remaining notes are on the crystal's structure and ground state.", "The crystal lies 7 meV per atom above another structure of this formula, one built by analogy with a form of W₂P₂O₁₁, in space group Pnma."]}, "run_times": {"this_property": ["r²SCAN+SOC single point with band energies (30 atoms, 24 k-points, with a search for the band edges over many further k-points): 21 s on 16 vCPUs (AMD EPYC)."]}}